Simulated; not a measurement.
{"material": "amorphous Ti₈₈La₁₂ oxide", "nominal_atomic_percent": {"La": 4.08, "O": 65.99, "Ti": 29.93}, "how_its_cells_were_made": "The learned potential PET-MAD-S 1.6 cooled 6 melts of about 100 atoms (starting temperature 2800 to 3300 K) at 61 to 73 K/ps, with its pressure corrected to DFT's, to 45% of their starting temperature, and then to 300 K in a few ps. VASP, in r²SCAN+rVV10 without spin, then relaxed each glass's atoms and volume at 0 K. Springs kept the hot anions from pairing. So fast a quench leaves more disorder than a real glass has, and the composition may really crystallise or unmix.", "cell": "Number 3 of 5. One cell's values scatter about the glass's.", "atoms_in_the_cell": {"La": 4, "O": 66, "Ti": 30}, "structure": {"method": "A learned potential's quench, last relaxed in r²SCAN+rVV10 by our DFT code.", "cubic_cell_side_angstrom": 10.548, "positions_angstrom": {"La": [[4.85, 6.72, 2.07], [3.44, 4.02, 8.18], [8.75, 10.06, 9.25], [8.8, 4.62, 2.94]], "O": [[3.87, 7.91, 0.21], [1.14, 4.16, 4.22], [6.77, 5.66, 3.99], [6.17, 8.95, 0.93], [5.91, 8.0, 8.73], [8.58, 1.8, 7.79], [4.51, 0.45, 7.05], [10.11, 8.65, 7.89], [0.5, 1.1, 1.77], [9.33, 3.33, 9.48], [0.85, 4.23, 1.43], [10.45, 6.46, 2.55], [10.43, 5.76, 7.42], [1.37, 7.57, 6.54], [9.56, 5.31, 5.14], [1.69, 0.81, 4.3], [3.23, 1.6, 8.96], [0.43, 0.82, 9.13], [10.53, 2.86, 6.48], [3.9, 7.98, 7.22], [5.81, 2.83, 2.24], [6.34, 8.4, 3.5], [4.54, 0.61, 4.49], [2.45, 6.21, 8.69], [2.53, 2.32, 6.12], [5.65, 5.75, 6.24], [7.81, 3.8, 6.54], [7.11, 0.98, 5.52], [1.16, 3.62, 9.04], [1.75, 6.65, 4.26], [8.48, 2.53, 1.76], [4.02, 3.66, 0.0], [6.55, 0.02, 8.46], [9.8, 2.0, 4.13], [7.5, 3.05, 4.3], [1.83, 10.32, 7.13], [9.72, 0.25, 6.15], [4.44, 7.23, 4.43], [0.26, 6.32, 9.99], [9.01, 5.19, 0.66], [5.18, 0.9, 0.37], [7.68, 5.16, 8.54], [4.16, 9.86, 9.19], [6.95, 2.21, 9.95], [8.46, 7.73, 2.14], [8.2, 0.18, 0.92], [3.1, 1.78, 2.17], [8.26, 7.65, 9.79], [2.61, 5.39, 6.24], [3.1, 9.2, 5.11], [10.45, 8.57, 0.61], [1.34, 9.08, 2.6], [5.9, 8.92, 5.85], [9.13, 9.91, 3.11], [5.04, 3.16, 4.94], [10.21, 8.36, 4.86], [3.48, 4.77, 2.6], [2.45, 10.21, 0.53], [4.0, 9.47, 2.43], [2.28, 6.82, 1.57], [7.92, 7.09, 6.3], [6.48, 6.02, 0.64], [6.68, 0.53, 2.83], [5.66, 2.85, 8.02], [4.91, 5.78, 9.03], [1.81, 8.6, 9.3]], "Ti": [[6.32, 4.3, 5.28], [9.29, 7.02, 0.57], [0.22, 9.38, 6.35], [3.11, 7.2, 5.72], [10.26, 8.29, 3.11], [8.73, 5.57, 6.78], [6.9, 1.69, 1.17], [1.73, 8.42, 0.74], [3.92, 7.3, 8.99], [1.04, 2.49, 4.99], [4.68, 9.33, 4.16], [1.67, 5.47, 2.63], [0.05, 4.5, 10.38], [5.4, 9.36, 7.55], [7.5, 3.24, 8.48], [4.06, 3.25, 1.66], [5.22, 1.26, 8.99], [6.39, 7.12, 5.25], [9.44, 1.08, 2.46], [0.88, 5.67, 5.56], [6.08, 1.74, 4.16], [10.49, 2.42, 8.34], [0.89, 7.21, 8.37], [6.69, 6.44, 9.51], [3.11, 0.57, 5.87], [7.43, 9.3, 2.26], [2.24, 0.09, 9.03], [2.05, 0.38, 2.45], [8.63, 1.88, 5.77], [4.55, 9.71, 0.59]]}}, "density": {"method": "The volume that VASP's r²SCAN+rVV10 gave after the learned potential's quench.", "known_error": "It was 4% from the measured density (root mean square) in 45 oxide glasses and dense films.", "g_per_cm3": 4.31}, "thermal_conductivity": {"method": "Calculated by the harmonic theory of Allen and Feldman, in r²SCAN+rVV10 without spin, by our plane-wave PAW DFT code. That relaxed the cell's atoms again at its volume, to 0.003 eV/Å, and found its force constants by perturbation theory, at 500 eV and Γ. They were interpolated to 4×4×4 wavevectors, with the long-ranged forces of the Born charges. A mode's diffusivity sums its couplings to the others by the heat flux, and we gave that sum's delta function a Gaussian's standard deviation of 1.2 meV, which is four spacings of the lower half of the modes. The modes have Bose–Einstein statistics, and the structure is frozen at every temperature. Anharmonicity, the long free paths of sound waves, any electrons' heat and a film's interfaces are left out.", "known_error": "It usually reads low, and it failed its check on films. For about 55 bulk oxide glasses at room temperature, it gave a median 0.8 of the measured value, and 0.65 to 1.1 for eight in ten. About a quarter of those were measured as diffusivities, which we multiplied by our own heat capacities. For 19 oxide and nitride films the median was 0.8 too, but that range was 0.5 to 1.6, and it predicted the changes between one laboratory's films no better than assuming none. In–Zn and In–Ga–Zn oxides read 0.45 to 0.75, and no oxide of Hf or Zr could be checked. Other temperatures are nearly unchecked, and the cold values can be much lower still, as Si₃N₄'s was at 100 K.", "at_300_k_w_per_m_k": 1.06, "along_x_y_and_z_at_300_k_w_per_m_k": [1.08, 1.05, 1.05], "by_temperature_w_per_m_k": {"100 K": 0.471, "150 K": 0.692, "200 K": 0.856, "250 K": 0.974, "300 K": 1.06, "400 K": 1.16, "500 K": 1.22, "600 K": 1.26}}, "dielectric_response": {"method": "Perturbation theory in r²SCAN+rVV10 by our DFT code, on a shifted 2×2×2 mesh, with the ions' part from the harmonic modes at Γ. One soft mode can dominate that part in a cell.", "known_error": "These weren't themselves checked against measurements. In 356 oxide cells both constants were a median 2% above those of a method in VASP, whose static constant erred by about 25% against measured oxides. That one was 1.6 to 1.8 times too high for five of nine films with much La or Zr, and only 0.4 to 0.6 of the four highest measured constants, those of Nb₂O₅, SrTa₂O₆, LaLuO₃ and a bismuth borate.", "electronic_dielectric_constant": 5.37, "static_dielectric_constant": 30.9, "mean_born_charges_e": {"La": 4.73, "O": -2.63, "Ti": 5.16}}, "notes_on_the_results": {"remarks": ["One melt gave no relaxation. The relaxation stalled."]}, "run_times": ["r²SCAN+rVV10 relaxation, perturbation theory with a field and Allen–Feldman sums in our DFT code (100 atoms): 563 s on 16 vCPUs (AMD EPYC)."]}